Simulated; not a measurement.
{"formula": "Sr2Mg4Sn3Ge", "space_group": "P-4m2", "property": "electric field gradients and quadrupole couplings", "method": {"name": "r²SCAN", "program": "dft", "known_error": "In our tests on 74 crystals, 83 quadrupole couplings of various elements lay typically 10% from the measured ones, and within 25% four times in five, though small ones can be far off."}, "notes": ["The gradients are for atoms at rest. Vzz is the tensor's principal value of largest size. A coupling is the size of eQVzz/h, for the isotope's tabulated quadrupole moment Q (Stone, IAEA, INDC(NDS)-0833, 2021). A site's number counts its element's sites in the structure's order.", "Spin–orbit coupling is left out, which can move the gradients at and beside Sn. In our tests it moved some heavy elements' by next to nothing, and Bi's in Bi₂Se₃ by over half."], "caution": "Some of these results are doubtful; see the notes after them.", "structure": {"cell": {"a": 4.732, "c": 12.025}, "sites": [["Sr", "2g", 0, 0.5, 0.2598], ["Mg", "1a", 0, 0, 0], ["Mg", "1b", 0.5, 0.5, 0], ["Mg", "2g", 0, 0.5, 0.6283], ["Sn", "1c", 0.5, 0.5, 0.5], ["Sn", "2g", 0, 0.5, 0.8581], ["Ge", "1d", 0, 0, 0.5]], "relaxed_in": "r²SCAN", "starting_structure": "a calculated one from the Alexandria database"}, "values": {"sites": {"Sr": {"Vzz_1e21_V_per_m2": 1.65, "asymmetry": 0.22, "isotope": "87Sr", "quadrupole_coupling_size_MHz": 12.2, "highest_NQR_line_MHz": 2.02}, "Mg1": {"Vzz_1e21_V_per_m2": -0.22, "asymmetry": 0.0, "Vzz_axis": "along c", "isotope": "25Mg", "quadrupole_coupling_size_MHz": 1.04, "highest_NQR_line_MHz": 0.311}, "Mg2": {"Vzz_1e21_V_per_m2": -0.24, "asymmetry": 0.0, "Vzz_axis": "along c", "isotope": "25Mg", "quadrupole_coupling_size_MHz": 1.17, "highest_NQR_line_MHz": 0.352}, "Mg3": {"Vzz_1e21_V_per_m2": -0.92, "asymmetry": 0.53, "Vzz_axis": "along c (towards a neighbouring Sn)", "isotope": "25Mg", "quadrupole_coupling_size_MHz": 4.45, "highest_NQR_line_MHz": 1.27}, "Sn1": {"Vzz_1e21_V_per_m2": -23.1, "asymmetry": 0.0}, "Sn2": {"Vzz_1e21_V_per_m2": -2.16, "asymmetry": 0.1}, "Ge": {"Vzz_1e21_V_per_m2": -14.9, "asymmetry": 0.0, "isotope": "73Ge", "quadrupole_coupling_size_MHz": 70.5, "highest_NQR_line_MHz": 11.7}}}, "ground_state": {"method": "r²SCAN", "program": "dft", "energy_above_hull_meV_per_atom": 53, "magnetic_order": "none"}, "notes_on_the_results": {"notes": ["At Sr, Sn1, Sn2 and Ge, a coarser mesh of k-points may change the gradient by up to a quarter, or by 0.04 × 10²¹ V/m² where it is small."]}, "run_times": {"this_property": ["r²SCAN single point with electric field gradients, 2 runs (10 atoms): 14 s (726 k-points) and 20 s (1,440 k-points) on 16 vCPUs (AMD EPYC)."]}}